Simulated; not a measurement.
{"material": "amorphous Si₀.₈Al₀.₂N₁.₂₇ on GaN", "family": "amorphous insulators on GaN and silicon carbide", "design": {"channel": "GaN", "host": "Si", "guest": "Al", "share": 0.2, "nitrogen": 1}, "what": "one periodic stack of amorphous Si₀.₈Al₀.₂N₁.₂₇ and GaN(0001), with two interfaces", "formula": "Al13Ga120H18N207Si51", "method": "Quenched from the melt with the learned potential PET-MAD, and partly relaxed in r²SCAN with the channel's inner planes held. The barriers use this stack's line-up, HSE06 edges for the channel, and dielectric-dependent PBE0 edges for the vibrating glass. The channel is two mirrored halves, whose backs are capped with hydrogen and face each other across a gap.", "check_against_measurements": {"summary": "Barriers for holes were compared with 18 photoemission values from three groups, mostly of simple oxides on GaN. A change of insulator within one group's values was 0.63 eV off, against 1.03 eV for predicting no change, but among the metal oxides alone it was hardly better than predicting no change. Barriers for electrons failed the same check (1.6 eV off, no better than no change), and oxynitrides, the interface's own dipole and the other properties are unchecked.", "properties": {"barrier for holes": {"bar": "missed, with an error in a change of 0.63 eV, where 0.5 was allowed and predicting no change gives 1.03", "least_change_taken_as_resolved": "0.65 eV"}}, "failed": {"barrier for electrons": "an error in a change of 1.63 eV, against a bar of 0.50 and 1.60 for predicting no change"}}, "known_limit": "Against 12 measured cases on GaN and SiC, ten of this method's conduction edges were within about 0.8 eV, as often high as low. MgO's was about 3 eV too low, and that of an oxide of Al and Ti 1.5 eV too high. So a change in the barrier for electrons between insulators was no better than predicting none.", "caveats": ["By our own rule, a cell is partly crystallised if its cations' strongest Bragg peak is over half a perfect crystal's. Glassy ones have 0.15 to 0.4 of it, and some lie between.", "The hybrid's gaps of these glasses can miss those of real films by about 2 eV either way. Silica's is 9.9 eV against a measured 8.9 (Afanas'ev and Stesmans, 2000), and MgO's barriers on GaN are 2.3 eV for holes and 0.1 for electrons, against a measured 1.2 and 2.8 (Supardan and colleagues, 2019)."], "against_photoemission": "This very pair wasn't compared. In the check's Si₃N₄ on GaN, the barrier for holes is 0.53 eV above one group's measured value. This design may miss by another amount.", "quench_ps": 14.1, "partly_crystallised": false, "strongest_bragg_peak_of_the_cations": 0.179, "barriers_ev": {"electrons": 1.533, "holes": 0.217}, "r2scan_gap_at_one_k_point_ev": 0.569, "largest_force_left_ev_angstrom": 0.047, "structure_from_learned_potential": {"lattice_angstrom": [[9.567, 5.524, 0.0], [-9.567, 5.524, 0.0], [0.0, 0.0, 46.969]], "sites_fractional": [["Ga", 0.0038, 0.4993, 0.5957], ["Ga", 0.1611, 0.8272, 0.5981], ["Ga", 0.9959, 0.9957, 0.5998], ["Ga", 0.1542, 0.3254, 0.5956], ["Ga", 0.3324, 0.6726, 0.5988], ["Ga", 0.326, 0.161, 0.5947], ["Ga", 0.4759, 0.4886, 0.6038], ["Ga", 0.6645, 0.8308, 0.5928], ["Ga", 0.4969, 0.005, 0.5963], ["Ga", 0.6622, 0.3345, 0.5965], ["Ga", 0.8285, 0.6586, 0.5998], ["Ga", 0.8216, 0.1597, 0.5988], ["N", 0.1679, 0.6682, 0.5821], ["N", 0.3256, 0.9934, 0.5827], ["N", 0.1577, 0.1584, 0.5825], ["N", 0.3256, 0.5004, 0.585], ["N", 0.5017, 0.8368, 0.5836], ["N", 0.4938, 0.3375, 0.5838], ["N", 0.6546, 0.656, 0.5884], ["N", 0.8303, 0.9969, 0.5843], ["N", 0.6635, 0.1689, 0.5827], ["N", 0.8325, 0.4986, 0.584], ["N", 0.9913, 0.8268, 0.5844], ["N", 0.9878, 0.324, 0.5823], ["Ga", 0.1672, 0.6674, 0.5417], ["Ga", 0.3316, 0.9984, 0.5417], ["Ga", 0.1651, 0.1651, 0.5417], ["Ga", 0.333, 0.5004, 0.5431], ["Ga", 0.4988, 0.8336, 0.5416], ["Ga", 0.4993, 0.3348, 0.5425], ["Ga", 0.6649, 0.663, 0.5428], ["Ga", 0.8352, 0.0017, 0.5421], ["Ga", 0.6673, 0.1675, 0.5418], ["Ga", 0.8338, 0.5, 0.5424], ["Ga", 0.9995, 0.8328, 0.543], ["Ga", 0.9983, 0.3321, 0.5418], ["N", 0.0, 0.5, 0.5284], ["N", 0.1667, 0.8333, 0.5284], ["N", 0.0, 0.0, 0.5284], ["N", 0.1667, 0.3333, 0.5284], ["N", 0.3333, 0.6667, 0.5284], ["N", 0.3333, 0.1667, 0.5284], ["N", 0.5, 0.5, 0.5284], ["N", 0.6667, 0.8333, 0.5284], ["N", 0.5, 0.0, 0.5284], ["N", 0.6667, 0.3333, 0.5284], ["N", 0.8333, 0.6667, 0.5284], ["N", 0.8333, 0.1667, 0.5284], ["Ga", 0.0, 0.5, 0.4868], ["Ga", 0.1667, 0.8333, 0.4868], ["Ga", 0.0, 0.0, 0.4868], ["Ga", 0.1667, 0.3333, 0.4868], ["Ga", 0.3333, 0.6667, 0.4868], ["Ga", 0.3333, 0.1667, 0.4868], ["Ga", 0.5, 0.5, 0.4868], ["Ga", 0.6667, 0.8333, 0.4868], ["Ga", 0.5, 0.0, 0.4868], ["Ga", 0.6667, 0.3333, 0.4868], ["Ga", 0.8333, 0.6667, 0.4868], ["Ga", 0.8333, 0.1667, 0.4868], ["N", 0.1667, 0.6667, 0.4731], ["N", 0.3333, 1.0, 0.4731], ["N", 0.1667, 0.1667, 0.4731], ["N", 0.3333, 0.5, 0.4731], ["N", 0.5, 0.8333, 0.4731], ["N", 0.5, 0.3333, 0.4731], ["N", 0.6667, 0.6667, 0.4731], ["N", 0.8333, 1.0, 0.4731], ["N", 0.6667, 0.1667, 0.4731], ["N", 0.8333, 0.5, 0.4731], ["N", 0.0, 0.8333, 0.4731], ["N", 1.0, 0.3333, 0.4731], ["Ga", 0.1667, 0.6667, 0.4315], ["Ga", 0.3333, 1.0, 0.4315], ["Ga", 0.1667, 0.1667, 0.4315], ["Ga", 0.3333, 0.5, 0.4315], ["Ga", 0.5, 0.8333, 0.4315], ["Ga", 0.5, 0.3333, 0.4315], ["Ga", 0.6667, 0.6667, 0.4315], ["Ga", 0.8333, 1.0, 0.4315], ["Ga", 0.6667, 0.1667, 0.4315], ["Ga", 0.8333, 0.5, 0.4315], ["Ga", 0.0, 0.8333, 0.4315], ["Ga", 1.0, 0.3333, 0.4315], ["N", 0.0, 0.5, 0.4179], ["N", 0.1667, 0.8333, 0.4179], ["N", 0.0, 0.0, 0.4179], ["N", 0.1667, 0.3333, 0.4179], ["N", 0.3333, 0.6667, 0.4179], ["N", 0.3333, 0.1667, 0.4179], ["N", 0.5, 0.5, 0.4179], ["N", 0.6667, 0.8333, 0.4179], ["N", 0.5, 0.0, 0.4179], ["N", 0.6667, 0.3333, 0.4179], ["N", 0.8333, 0.6667, 0.4179], ["N", 0.8333, 0.1667, 0.4179], ["Ga", 0.0, 0.5, 0.3762], ["Ga", 0.1667, 0.8333, 0.3762], ["Ga", 0.0, 0.0, 0.3762], ["Ga", 0.1667, 0.3333, 0.3762], ["Ga", 0.3333, 0.6667, 0.3762], ["Ga", 0.3333, 0.1667, 0.3762], ["Ga", 0.5, 0.5, 0.3762], ["Ga", 0.6667, 0.8333, 0.3762], ["Ga", 0.5, 0.0, 0.3762], ["Ga", 0.6667, 0.3333, 0.3762], ["Ga", 0.8333, 0.6667, 0.3762], ["Ga", 0.8333, 0.1667, 0.3762], ["N", 0.1667, 0.6667, 0.3626], ["N", 0.3333, 1.0, 0.3626], ["N", 0.1667, 0.1667, 0.3626], ["N", 0.3333, 0.5, 0.3626], ["N", 0.5, 0.8333, 0.3626], ["N", 0.5, 0.3333, 0.3626], ["N", 0.6667, 0.6667, 0.3626], ["N", 0.8333, 1.0, 0.3626], ["N", 0.6667, 0.1667, 0.3626], ["N", 0.8333, 0.5, 0.3626], ["N", 0.0, 0.8333, 0.3626], ["N", 1.0, 0.3333, 0.3626], ["H", 0.3333, 1.0, 0.3408], ["H", 0.1667, 0.1667, 0.3408], ["H", 0.3333, 0.5, 0.3408], ["H", 0.5, 0.8333, 0.3408], ["H", 0.6667, 0.6667, 0.3408], ["H", 0.6667, 0.1667, 0.3408], ["H", 0.8333, 0.5, 0.3408], ["H", 0.0, 0.8333, 0.3408], ["H", 1.0, 0.3333, 0.3408], ["Ga", 0.0163, 0.5035, 0.0002], ["Ga", 0.1719, 0.8364, 0.9985], ["Ga", 0.0031, 0.9977, 0.001], ["Ga", 0.1744, 0.3318, 0.9991], ["Ga", 0.3493, 0.677, 0.0017], ["Ga", 0.3425, 0.1666, 0.9985], ["Ga", 0.5042, 0.4962, 0.0018], ["Ga", 0.6729, 0.8344, 0.0008], ["Ga", 0.5157, 0.0102, 0.0007], ["Ga", 0.6793, 0.3391, 0.9995], ["Ga", 0.8375, 0.6665, 0.0017], ["Ga", 0.85, 0.1729, 0.9974], ["N", 0.1794, 0.6763, 0.0137], ["N", 0.3406, 0.001, 0.0125], ["N", 0.1739, 0.1651, 0.013], ["N", 0.338, 0.5013, 0.013], ["N", 0.513, 0.8426, 0.0152], ["N", 0.5066, 0.3313, 0.0141], ["N", 0.6678, 0.6661, 0.0149], ["N", 0.8377, 0.0021, 0.0136], ["N", 0.6841, 0.1762, 0.0133], ["N", 0.8468, 0.504, 0.0136], ["N", 0.0066, 0.8335, 0.0138], ["N", 0.0112, 0.3347, 0.0144], ["Ga", 0.1679, 0.6682, 0.0552], ["Ga", 0.3339, 0.0, 0.0547], ["Ga", 0.1678, 0.1668, 0.0549], ["Ga", 0.3331, 0.4996, 0.0552], ["Ga", 0.502, 0.8349, 0.0561], ["Ga", 0.5007, 0.3323, 0.0554], ["Ga", 0.6665, 0.667, 0.056], ["Ga", 0.8334, 0.001, 0.0551], ["Ga", 0.6701, 0.1686, 0.0549], ["Ga", 0.835, 0.5, 0.0552], ["Ga", 0.0013, 0.8334, 0.0554], ["Ga", 0.0009, 0.333, 0.0552], ["N", 0.0, 0.5, 0.0689], ["N", 0.1667, 0.8333, 0.0689], ["N", 0.0, 0.0, 0.0689], ["N", 0.1667, 0.3333, 0.0689], ["N", 0.3333, 0.6667, 0.0689], ["N", 0.3333, 0.1667, 0.0689], ["N", 0.5, 0.5, 0.0689], ["N", 0.6667, 0.8333, 0.0689], ["N", 0.5, 0.0, 0.0689], ["N", 0.6667, 0.3333, 0.0689], ["N", 0.8333, 0.6667, 0.0689], ["N", 0.8333, 0.1667, 0.0689], ["Ga", 0.0, 0.5, 0.1106], ["Ga", 0.1667, 0.8333, 0.1106], ["Ga", 0.0, 0.0, 0.1106], ["Ga", 0.1667, 0.3333, 0.1106], ["Ga", 0.3333, 0.6667, 0.1106], ["Ga", 0.3333, 0.1667, 0.1106], ["Ga", 0.5, 0.5, 0.1106], ["Ga", 0.6667, 0.8333, 0.1106], ["Ga", 0.5, 0.0, 0.1106], ["Ga", 0.6667, 0.3333, 0.1106], ["Ga", 0.8333, 0.6667, 0.1106], ["Ga", 0.8333, 0.1667, 0.1106], ["N", 0.1667, 0.6667, 0.1242], ["N", 0.3333, 1.0, 0.1242], ["N", 0.1667, 0.1667, 0.1242], ["N", 0.3333, 0.5, 0.1242], ["N", 0.5, 0.8333, 0.1242], ["N", 0.5, 0.3333, 0.1242], ["N", 0.6667, 0.6667, 0.1242], ["N", 0.8333, 1.0, 0.1242], ["N", 0.6667, 0.1667, 0.1242], ["N", 0.8333, 0.5, 0.1242], ["N", 0.0, 0.8333, 0.1242], ["N", 1.0, 0.3333, 0.1242], ["Ga", 0.1667, 0.6667, 0.1659], ["Ga", 0.3333, 1.0, 0.1659], ["Ga", 0.1667, 0.1667, 0.1659], ["Ga", 0.3333, 0.5, 0.1659], ["Ga", 0.5, 0.8333, 0.1659], ["Ga", 0.5, 0.3333, 0.1659], ["Ga", 0.6667, 0.6667, 0.1659], ["Ga", 0.8333, 1.0, 0.1659], ["Ga", 0.6667, 0.1667, 0.1659], ["Ga", 0.8333, 0.5, 0.1659], ["Ga", 0.0, 0.8333, 0.1659], ["Ga", 1.0, 0.3333, 0.1659], ["N", 0.0, 0.5, 0.1795], ["N", 0.1667, 0.8333, 0.1795], ["N", 0.0, 0.0, 0.1795], ["N", 0.1667, 0.3333, 0.1795], ["N", 0.3333, 0.6667, 0.1795], ["N", 0.3333, 0.1667, 0.1795], ["N", 0.5, 0.5, 0.1795], ["N", 0.6667, 0.8333, 0.1795], ["N", 0.5, 0.0, 0.1795], ["N", 0.6667, 0.3333, 0.1795], ["N", 0.8333, 0.6667, 0.1795], ["N", 0.8333, 0.1667, 0.1795], ["Ga", 0.0, 0.5, 0.2212], ["Ga", 0.1667, 0.8333, 0.2212], ["Ga", 0.0, 0.0, 0.2212], ["Ga", 0.1667, 0.3333, 0.2212], ["Ga", 0.3333, 0.6667, 0.2212], ["Ga", 0.3333, 0.1667, 0.2212], ["Ga", 0.5, 0.5, 0.2212], ["Ga", 0.6667, 0.8333, 0.2212], ["Ga", 0.5, 0.0, 0.2212], ["Ga", 0.6667, 0.3333, 0.2212], ["Ga", 0.8333, 0.6667, 0.2212], ["Ga", 0.8333, 0.1667, 0.2212], ["N", 0.1667, 0.6667, 0.2348], ["N", 0.3333, 1.0, 0.2348], ["N", 0.1667, 0.1667, 0.2348], ["N", 0.3333, 0.5, 0.2348], ["N", 0.5, 0.8333, 0.2348], ["N", 0.5, 0.3333, 0.2348], ["N", 0.6667, 0.6667, 0.2348], ["N", 0.8333, 1.0, 0.2348], ["N", 0.6667, 0.1667, 0.2348], ["N", 0.8333, 0.5, 0.2348], ["N", 0.0, 0.8333, 0.2348], ["N", 1.0, 0.3333, 0.2348], ["H", 0.3333, 1.0, 0.2565], ["H", 0.1667, 0.1667, 0.2565], ["H", 0.3333, 0.5, 0.2565], ["H", 0.5, 0.8333, 0.2565], ["H", 0.6667, 0.6667, 0.2565], ["H", 0.6667, 0.1667, 0.2565], ["H", 0.8333, 0.5, 0.2565], ["H", 0.0, 0.8333, 0.2565], ["H", 1.0, 0.3333, 0.2565], ["N", 0.797, 0.664, 0.9625], ["N", 0.9635, 0.45, 0.725], ["Si", 0.851, 0.0498, 0.8524], ["N", 0.5391, 0.4694, 0.8605], ["Si", 0.086, 0.4833, 0.7943], ["N", 0.7164, 0.329, 0.8588], ["N", 0.3945, 0.4502, 0.6471], ["Si", 0.2648, 0.2717, 0.6477], ["N", 0.1833, 0.1647, 0.679], ["N", 0.926, 0.8982, 0.7358], ["N", 0.034, 0.1209, 0.9083], ["N", 0.7279, 0.439, 0.6914], ["Si", 0.2178, 0.7664, 0.7541], ["N", 0.1121, 0.4075, 0.7666], ["N", 0.3497, 0.7567, 0.7378], ["N", 0.365, 0.718, 0.8608], ["Si", 0.1289, 0.788, 0.8013], ["N", 0.6386, 0.3362, 0.6371], ["Si", 0.5166, 0.7788, 0.7502], ["N", 0.4013, 0.3422, 0.9084], ["Si", 0.8171, 0.6374, 0.7904], ["Si", 0.3932, 0.7095, 0.8967], ["Si", 0.5442, 0.5215, 0.7647], ["N", 0.6794, 0.2356, 0.7792], ["N", 0.4167, 0.9036, 0.6879], ["N", 0.5148, 0.0125, 0.8571], ["Si", 0.7059, 0.4724, 0.8508], ["Al", 0.2806, 0.0125, 0.9363], ["N", 0.5862, 0.1467, 0.9031], ["Si", 0.537, 0.8825, 0.947], ["N", 0.8986, 0.8112, 0.9148], ["Si", 0.5524, 0.2457, 0.7584], ["N", 0.8337, 0.6401, 0.6427], ["N", 0.9702, 0.9732, 0.9607], ["N", 0.0492, 0.5283, 0.8638], ["N", 0.1469, 0.216, 0.8], ["N", 0.0704, 0.7404, 0.7343], ["Al", 0.9007, 0.3596, 0.8488], ["Si", 0.7669, 0.0736, 0.6697], ["Si", 0.5204, 0.0736, 0.7021], ["Al", 0.2725, 0.4725, 0.7444], ["N", 0.7148, 0.4928, 0.8141], ["N", 0.4453, 0.672, 0.6908], ["N", 0.3446, 0.7332, 0.6377], ["Al", 0.2213, 0.6808, 0.9485], ["N", 0.9662, 0.3396, 0.6798], ["Si", 0.015, 0.9675, 0.8935], ["N", 0.7888, 0.0273, 0.8174], ["N", 0.1766, 0.8301, 0.9544], ["Si", 0.0168, 0.1302, 0.9451], ["Si", 0.3801, 0.8666, 0.8468], ["N", 0.3355, 0.173, 0.6346], ["N", 0.0479, 0.8873, 0.6843], ["Si", 0.3234, 0.0446, 0.7534], ["Al", 0.6016, 0.1922, 0.9403], ["N", 0.2481, 0.902, 0.7762], ["Si", 0.8248, 0.8217, 0.9483], ["Si", 0.3513, 0.3177, 0.9432], ["N", 0.4501, 0.1542, 0.6829], ["Si", 0.5489, 0.1818, 0.8685], ["Si", 0.8565, 0.0055, 0.7274], ["Si", 0.7388, 0.4789, 0.6564], ["N", 0.2195, 0.0209, 0.7251], ["N", 0.8873, 0.0417, 0.6906], ["N", 0.9212, 0.3964, 0.8102], ["Si", 0.3815, 0.5017, 0.6815], ["Si", 0.6886, 0.8625, 0.8061], ["N", 0.0478, 0.3791, 0.9096], ["N", 0.5016, 0.8717, 0.9115], ["N", 0.9761, 0.9431, 0.639], ["N", 0.897, 0.1212, 0.7562], ["N", 0.7475, 0.0069, 0.8804], ["Al", 0.4991, 0.6394, 0.9459], ["N", 0.4586, 0.6032, 0.7516], ["Si", 0.0711, 0.2362, 0.7678], ["Si", 0.7847, 0.3941, 0.7935], ["N", 0.124, 0.781, 0.6382], ["Si", 0.3385, 0.7383, 0.7], ["Si", 0.6718, 0.5022, 0.9489], ["Al", 0.2598, 0.0447, 0.6855], ["Al", 0.7419, 0.0951, 0.781], ["Al", 0.7526, 0.7465, 0.7354], ["N", 0.2223, 0.4329, 0.7054], ["N", 0.1752, 0.6365, 0.6857], ["N", 0.4024, 0.1786, 0.8602], ["Al", 0.1452, 0.3137, 0.8315], ["N", 0.4873, 0.0929, 0.738], ["N", 0.1823, 0.2982, 0.9547], ["N", 0.6804, 0.6564, 0.7018], ["N", 0.2225, 0.7838, 0.8306], ["N", 0.1551, 0.9468, 0.9064], ["N", 0.1146, 0.6418, 0.7797], ["N", 0.9206, 0.2041, 0.9581], ["Al", 0.5561, 0.5414, 0.823], ["N", 0.638, 0.8952, 0.663], ["N", 0.5939, 0.8828, 0.7803], ["N", 0.6781, 0.3585, 0.9591], ["N", 0.9754, 0.6249, 0.9125], ["N", 0.4966, 0.4775, 0.9594], ["N", 0.5479, 0.0285, 0.9608], ["N", 0.3977, 0.7213, 0.9613], ["Al", 0.8168, 0.3313, 0.6989], ["Si", 0.0861, 0.4669, 0.6995], ["N", 0.9704, 0.2325, 0.8552], ["Si", 0.4877, 0.1779, 0.6476], ["N", 0.2303, 0.2775, 0.7498], ["N", 0.435, 0.4055, 0.7006], ["N", 0.9616, 0.7656, 0.8099], ["Si", 0.1986, 0.616, 0.8446], ["Si", 0.0556, 0.879, 0.7212], ["N", 0.3918, 0.184, 0.7762], ["Si", 0.0008, 0.3228, 0.6458], ["Si", 0.8687, 0.7851, 0.8404], ["Si", 0.6059, 0.0079, 0.8891], ["N", 0.7064, 0.6711, 0.7715], ["N", 0.6669, 0.8645, 0.7263], ["N", 0.2332, 0.6612, 0.9107], ["Si", 0.1698, 0.6574, 0.6485], ["N", 0.9438, 0.9433, 0.859], ["Si", 0.606, 0.4722, 0.7077], ["N", 0.6951, 0.1388, 0.6953], ["Si", 0.9739, 0.5731, 0.7459], ["N", 0.4741, 0.6188, 0.907], ["N", 0.3489, 0.1709, 0.9568], ["N", 0.1977, 0.501, 0.8212], ["Si", 0.0597, 0.7938, 0.9252], ["N", 0.0863, 0.5118, 0.9631], ["N", 0.2226, 0.31, 0.8663], ["N", 0.5044, 0.0363, 0.6359], ["N", 0.847, 0.5301, 0.7694], ["Si", 0.0131, 0.0244, 0.6715], ["Si", 0.3625, 0.2905, 0.8726], ["N", 0.5829, 0.4101, 0.7444], ["N", 0.057, 0.4941, 0.6336], ["N", 0.1215, 0.2745, 0.6348], ["Al", 0.2572, 0.2733, 0.7114], ["Si", 0.5275, 0.5082, 0.8964], ["Si", 0.6216, 0.7757, 0.6911], ["Si", 0.989, 0.7983, 0.6507], ["Si", 0.0527, 0.3657, 0.9461], ["Si", 0.0726, 0.2668, 0.8864], ["N", 0.8399, 0.1725, 0.639], ["N", 0.6982, 0.7393, 0.8263], ["N", 0.4425, 0.4366, 0.7944], ["N", 0.664, 0.8205, 0.9558], ["Si", 0.4726, 0.8875, 0.6533], ["N", 0.6788, 0.5343, 0.9128], ["Si", 0.8389, 0.6426, 0.8989], ["Si", 0.3075, 0.274, 0.7831], ["Si", 0.0717, 0.5452, 0.899], ["N", 0.8275, 0.6418, 0.8629]]}, "structure_after_r2scan": {"lattice_angstrom": [[9.567, 5.524, 0.0], [-9.567, 5.524, 0.0], [0.0, 0.0, 46.969]], "sites_fractional": [["Ga", 0.0037, 0.5004, 0.5957], ["Ga", 0.1596, 0.8279, 0.5981], ["Ga", 0.9953, 0.997, 0.6], ["Ga", 0.1532, 0.3264, 0.5958], ["Ga", 0.3314, 0.6739, 0.599], ["Ga", 0.3249, 0.1623, 0.5947], ["Ga", 0.4754, 0.4892, 0.6034], ["Ga", 0.6638, 0.8318, 0.5931], ["Ga", 0.4958, 0.0057, 0.5964], ["Ga", 0.6611, 0.3352, 0.5966], ["Ga", 0.8283, 0.6599, 0.5999], ["Ga", 0.8213, 0.1613, 0.5989], ["N", 0.1672, 0.6694, 0.5821], ["N", 0.3245, 0.9945, 0.5828], ["N", 0.157, 0.16, 0.5825], ["N", 0.3244, 0.5012, 0.5851], ["N", 0.5008, 0.8376, 0.5837], ["N", 0.4933, 0.3379, 0.5836], ["N", 0.6547, 0.6571, 0.5881], ["N", 0.8299, 0.9981, 0.5844], ["N", 0.6628, 0.1696, 0.5828], ["N", 0.8319, 0.4995, 0.5842], ["N", 0.9906, 0.8281, 0.5844], ["N", 0.9875, 0.3254, 0.5824], ["Ga", 0.1672, 0.6676, 0.5418], ["Ga", 0.3315, 0.9985, 0.5419], ["Ga", 0.165, 0.1653, 0.5418], ["Ga", 0.3328, 0.5006, 0.5432], ["Ga", 0.4988, 0.8338, 0.5418], ["Ga", 0.4993, 0.3349, 0.5425], ["Ga", 0.6648, 0.6631, 0.5431], ["Ga", 0.8351, 0.0017, 0.5423], ["Ga", 0.6672, 0.1676, 0.542], ["Ga", 0.8336, 0.5, 0.5425], ["Ga", 0.9993, 0.8329, 0.5431], ["Ga", 0.9982, 0.3322, 0.5418], ["N", 0.0, 0.5, 0.5284], ["N", 0.1667, 0.8333, 0.5284], ["N", 0.0, 0.0, 0.5284], ["N", 0.1667, 0.3333, 0.5284], ["N", 0.3333, 0.6667, 0.5284], ["N", 0.3333, 0.1667, 0.5284], ["N", 0.5, 0.5, 0.5284], ["N", 0.6667, 0.8333, 0.5284], ["N", 0.5, 0.0, 0.5284], ["N", 0.6667, 0.3333, 0.5284], ["N", 0.8333, 0.6667, 0.5284], ["N", 0.8333, 0.1667, 0.5284], ["Ga", 0.0, 0.5, 0.4868], ["Ga", 0.1667, 0.8333, 0.4868], ["Ga", 0.0, 0.0, 0.4868], ["Ga", 0.1667, 0.3333, 0.4868], ["Ga", 0.3333, 0.6667, 0.4868], ["Ga", 0.3333, 0.1667, 0.4868], ["Ga", 0.5, 0.5, 0.4868], ["Ga", 0.6667, 0.8333, 0.4868], ["Ga", 0.5, 0.0, 0.4868], ["Ga", 0.6667, 0.3333, 0.4868], ["Ga", 0.8333, 0.6667, 0.4868], ["Ga", 0.8333, 0.1667, 0.4868], ["N", 0.1667, 0.6667, 0.4731], ["N", 0.3333, 1.0, 0.4731], ["N", 0.1667, 0.1667, 0.4731], ["N", 0.3333, 0.5, 0.4731], ["N", 0.5, 0.8333, 0.4731], ["N", 0.5, 0.3333, 0.4731], ["N", 0.6667, 0.6667, 0.4731], ["N", 0.8333, 1.0, 0.4731], ["N", 0.6667, 0.1667, 0.4731], ["N", 0.8333, 0.5, 0.4731], ["N", 0.0, 0.8333, 0.4731], ["N", 1.0, 0.3333, 0.4731], ["Ga", 0.1667, 0.6667, 0.4315], ["Ga", 0.3333, 1.0, 0.4315], ["Ga", 0.1667, 0.1667, 0.4315], ["Ga", 0.3333, 0.5, 0.4315], ["Ga", 0.5, 0.8333, 0.4315], ["Ga", 0.5, 0.3333, 0.4315], ["Ga", 0.6667, 0.6667, 0.4315], ["Ga", 0.8333, 1.0, 0.4315], ["Ga", 0.6667, 0.1667, 0.4315], ["Ga", 0.8333, 0.5, 0.4315], ["Ga", 0.0, 0.8333, 0.4315], ["Ga", 1.0, 0.3333, 0.4315], ["N", 0.0, 0.5, 0.4179], ["N", 0.1667, 0.8333, 0.4179], ["N", 0.0, 0.0, 0.4179], ["N", 0.1667, 0.3333, 0.4179], ["N", 0.3333, 0.6667, 0.4179], ["N", 0.3333, 0.1667, 0.4179], ["N", 0.5, 0.5, 0.4179], ["N", 0.6667, 0.8333, 0.4179], ["N", 0.5, 0.0, 0.4179], ["N", 0.6667, 0.3333, 0.4179], ["N", 0.8333, 0.6667, 0.4179], ["N", 0.8333, 0.1667, 0.4179], ["Ga", 0.0, 0.5, 0.3762], ["Ga", 0.1667, 0.8333, 0.3762], ["Ga", 0.0, 0.0, 0.3762], ["Ga", 0.1667, 0.3333, 0.3762], ["Ga", 0.3333, 0.6667, 0.3762], ["Ga", 0.3333, 0.1667, 0.3762], ["Ga", 0.5, 0.5, 0.3762], ["Ga", 0.6667, 0.8333, 0.3762], ["Ga", 0.5, 0.0, 0.3762], ["Ga", 0.6667, 0.3333, 0.3762], ["Ga", 0.8333, 0.6667, 0.3762], ["Ga", 0.8333, 0.1667, 0.3762], ["N", 0.1667, 0.6667, 0.3626], ["N", 0.3333, 1.0, 0.3626], ["N", 0.1667, 0.1667, 0.3626], ["N", 0.3333, 0.5, 0.3626], ["N", 0.5, 0.8333, 0.3626], ["N", 0.5, 0.3333, 0.3626], ["N", 0.6667, 0.6667, 0.3626], ["N", 0.8333, 1.0, 0.3626], ["N", 0.6667, 0.1667, 0.3626], ["N", 0.8333, 0.5, 0.3626], ["N", 0.0, 0.8333, 0.3626], ["N", 1.0, 0.3333, 0.3626], ["H", 0.3333, 1.0, 0.3408], ["H", 0.1667, 0.1667, 0.3408], ["H", 0.3333, 0.5, 0.3408], ["H", 0.5, 0.8333, 0.3408], ["H", 0.6667, 0.6667, 0.3408], ["H", 0.6667, 0.1667, 0.3408], ["H", 0.8333, 0.5, 0.3408], ["H", 0.0, 0.8333, 0.3408], ["H", 1.0, 0.3333, 0.3408], ["Ga", 0.0134, 0.502, 0.0], ["Ga", 0.1694, 0.8351, 0.9984], ["Ga", 0.0003, 0.9965, 0.001], ["Ga", 0.1718, 0.3302, 0.9991], ["Ga", 0.3471, 0.6761, 0.0017], ["Ga", 0.339, 0.1654, 0.9984], ["Ga", 0.5019, 0.495, 0.0018], ["Ga", 0.6703, 0.8331, 0.0006], ["Ga", 0.5136, 0.0093, 0.0005], ["Ga", 0.676, 0.3375, 0.9993], ["Ga", 0.8349, 0.665, 0.0016], ["Ga", 0.847, 0.1716, 0.9974], ["N", 0.1771, 0.6749, 0.0136], ["N", 0.3384, 0.9999, 0.0124], ["N", 0.1708, 0.1639, 0.0131], ["N", 0.3359, 0.5004, 0.013], ["N", 0.5111, 0.8416, 0.0151], ["N", 0.504, 0.3302, 0.0141], ["N", 0.6658, 0.6653, 0.0149], ["N", 0.835, 0.0009, 0.0135], ["N", 0.6818, 0.1753, 0.0133], ["N", 0.8441, 0.5027, 0.0135], ["N", 0.0042, 0.8322, 0.0137], ["N", 0.009, 0.3336, 0.0142], ["Ga", 0.1676, 0.6682, 0.0552], ["Ga", 0.3337, 0.9999, 0.0546], ["Ga", 0.1675, 0.1667, 0.055], ["Ga", 0.3328, 0.4994, 0.0552], ["Ga", 0.502, 0.835, 0.056], ["Ga", 0.5004, 0.3322, 0.0554], ["Ga", 0.6662, 0.6669, 0.056], ["Ga", 0.8329, 0.0009, 0.0551], ["Ga", 0.6698, 0.1686, 0.0548], ["Ga", 0.8347, 0.4998, 0.0551], ["Ga", 0.001, 0.8332, 0.0554], ["Ga", 0.0007, 0.3328, 0.0552], ["N", 0.0, 0.5, 0.0689], ["N", 0.1667, 0.8333, 0.0689], ["N", 0.0, 0.0, 0.0689], ["N", 0.1667, 0.3333, 0.0689], ["N", 0.3333, 0.6667, 0.0689], ["N", 0.3333, 0.1667, 0.0689], ["N", 0.5, 0.5, 0.0689], ["N", 0.6667, 0.8333, 0.0689], ["N", 0.5, 0.0, 0.0689], ["N", 0.6667, 0.3333, 0.0689], ["N", 0.8333, 0.6667, 0.0689], ["N", 0.8333, 0.1667, 0.0689], ["Ga", 0.0, 0.5, 0.1106], ["Ga", 0.1667, 0.8333, 0.1106], ["Ga", 0.0, 0.0, 0.1106], ["Ga", 0.1667, 0.3333, 0.1106], ["Ga", 0.3333, 0.6667, 0.1106], ["Ga", 0.3333, 0.1667, 0.1106], ["Ga", 0.5, 0.5, 0.1106], ["Ga", 0.6667, 0.8333, 0.1106], ["Ga", 0.5, 0.0, 0.1106], ["Ga", 0.6667, 0.3333, 0.1106], ["Ga", 0.8333, 0.6667, 0.1106], ["Ga", 0.8333, 0.1667, 0.1106], ["N", 0.1667, 0.6667, 0.1242], ["N", 0.3333, 1.0, 0.1242], ["N", 0.1667, 0.1667, 0.1242], ["N", 0.3333, 0.5, 0.1242], ["N", 0.5, 0.8333, 0.1242], ["N", 0.5, 0.3333, 0.1242], ["N", 0.6667, 0.6667, 0.1242], ["N", 0.8333, 1.0, 0.1242], ["N", 0.6667, 0.1667, 0.1242], ["N", 0.8333, 0.5, 0.1242], ["N", 0.0, 0.8333, 0.1242], ["N", 1.0, 0.3333, 0.1242], ["Ga", 0.1667, 0.6667, 0.1659], ["Ga", 0.3333, 1.0, 0.1659], ["Ga", 0.1667, 0.1667, 0.1659], ["Ga", 0.3333, 0.5, 0.1659], ["Ga", 0.5, 0.8333, 0.1659], ["Ga", 0.5, 0.3333, 0.1659], ["Ga", 0.6667, 0.6667, 0.1659], ["Ga", 0.8333, 1.0, 0.1659], ["Ga", 0.6667, 0.1667, 0.1659], ["Ga", 0.8333, 0.5, 0.1659], ["Ga", 0.0, 0.8333, 0.1659], ["Ga", 1.0, 0.3333, 0.1659], ["N", 0.0, 0.5, 0.1795], ["N", 0.1667, 0.8333, 0.1795], ["N", 0.0, 0.0, 0.1795], ["N", 0.1667, 0.3333, 0.1795], ["N", 0.3333, 0.6667, 0.1795], ["N", 0.3333, 0.1667, 0.1795], ["N", 0.5, 0.5, 0.1795], ["N", 0.6667, 0.8333, 0.1795], ["N", 0.5, 0.0, 0.1795], ["N", 0.6667, 0.3333, 0.1795], ["N", 0.8333, 0.6667, 0.1795], ["N", 0.8333, 0.1667, 0.1795], ["Ga", 0.0, 0.5, 0.2212], ["Ga", 0.1667, 0.8333, 0.2212], ["Ga", 0.0, 0.0, 0.2212], ["Ga", 0.1667, 0.3333, 0.2212], ["Ga", 0.3333, 0.6667, 0.2212], ["Ga", 0.3333, 0.1667, 0.2212], ["Ga", 0.5, 0.5, 0.2212], ["Ga", 0.6667, 0.8333, 0.2212], ["Ga", 0.5, 0.0, 0.2212], ["Ga", 0.6667, 0.3333, 0.2212], ["Ga", 0.8333, 0.6667, 0.2212], ["Ga", 0.8333, 0.1667, 0.2212], ["N", 0.1667, 0.6667, 0.2348], ["N", 0.3333, 1.0, 0.2348], ["N", 0.1667, 0.1667, 0.2348], ["N", 0.3333, 0.5, 0.2348], ["N", 0.5, 0.8333, 0.2348], ["N", 0.5, 0.3333, 0.2348], ["N", 0.6667, 0.6667, 0.2348], ["N", 0.8333, 1.0, 0.2348], ["N", 0.6667, 0.1667, 0.2348], ["N", 0.8333, 0.5, 0.2348], ["N", 0.0, 0.8333, 0.2348], ["N", 1.0, 0.3333, 0.2348], ["H", 0.3333, 1.0, 0.2565], ["H", 0.1667, 0.1667, 0.2565], ["H", 0.3333, 0.5, 0.2565], ["H", 0.5, 0.8333, 0.2565], ["H", 0.6667, 0.6667, 0.2565], ["H", 0.6667, 0.1667, 0.2565], ["H", 0.8333, 0.5, 0.2565], ["H", 0.0, 0.8333, 0.2565], ["H", 1.0, 0.3333, 0.2565], ["N", 0.7942, 0.6618, 0.9624], ["N", 0.9599, 0.4536, 0.7253], ["Si", 0.8492, 0.0496, 0.8527], ["N", 0.5329, 0.466, 0.8608], ["Si", 0.0825, 0.4843, 0.7947], ["N", 0.7128, 0.3277, 0.8584], ["N", 0.3915, 0.4538, 0.6474], ["Si", 0.2638, 0.2749, 0.6481], ["N", 0.1816, 0.1688, 0.6795], ["N", 0.9234, 0.9019, 0.736], ["N", 0.0315, 0.1198, 0.9085], ["N", 0.7236, 0.4411, 0.6915], ["Si", 0.2138, 0.769, 0.7546], ["N", 0.1076, 0.4094, 0.7667], ["N", 0.3462, 0.7595, 0.7382], ["N", 0.3614, 0.7177, 0.8611], ["Si", 0.1255, 0.7897, 0.8019], ["N", 0.636, 0.3386, 0.6371], ["Si", 0.5132, 0.7813, 0.7508], ["N", 0.3972, 0.3412, 0.9087], ["Si", 0.8127, 0.6389, 0.7909], ["Si", 0.389, 0.7081, 0.897], ["Si", 0.5406, 0.5243, 0.765], ["N", 0.6777, 0.2378, 0.7794], ["N", 0.4156, 0.9064, 0.6883], ["N", 0.5141, 0.0118, 0.8573], ["Si", 0.7019, 0.4714, 0.8512], ["Al", 0.2735, 0.0114, 0.9364], ["N", 0.5901, 0.1475, 0.903], ["Si", 0.5335, 0.8808, 0.9469], ["N", 0.8946, 0.8098, 0.9148], ["Si", 0.5501, 0.2487, 0.759], ["N", 0.8327, 0.6419, 0.6426], ["N", 0.9661, 0.9712, 0.9606], ["N", 0.0455, 0.5277, 0.8641], ["N", 0.1433, 0.2172, 0.8003], ["N", 0.0661, 0.7408, 0.7348], ["Al", 0.8979, 0.3597, 0.849], ["Si", 0.7653, 0.0777, 0.6701], ["Si", 0.5182, 0.0767, 0.7024], ["Al", 0.2684, 0.4747, 0.745], ["N", 0.7103, 0.4939, 0.8145], ["N", 0.443, 0.6758, 0.6908], ["N", 0.3434, 0.7379, 0.6374], ["Al", 0.2168, 0.6794, 0.9486], ["N", 0.9639, 0.3447, 0.6799], ["Si", 0.0121, 0.9669, 0.8936], ["N", 0.7877, 0.0279, 0.8177], ["N", 0.1724, 0.8285, 0.9544], ["Si", 0.0118, 0.1281, 0.9451], ["Si", 0.3748, 0.8671, 0.8478], ["N", 0.3348, 0.1779, 0.6344], ["N", 0.0471, 0.8907, 0.6848], ["Si", 0.322, 0.0466, 0.7542], ["Al", 0.608, 0.1907, 0.94], ["N", 0.2448, 0.9035, 0.7769], ["Si", 0.8213, 0.8193, 0.9483], ["Si", 0.3466, 0.3162, 0.9433], ["N", 0.446, 0.1553, 0.683], ["Si", 0.5476, 0.181, 0.8689], ["Si", 0.8538, 0.0091, 0.7278], ["Si", 0.735, 0.481, 0.6566], ["N", 0.2168, 0.0208, 0.7261], ["N", 0.8854, 0.0452, 0.6909], ["N", 0.9183, 0.3979, 0.8105], ["Si", 0.38, 0.5054, 0.6819], ["Si", 0.6839, 0.8635, 0.8069], ["N", 0.0451, 0.3778, 0.9096], ["N", 0.4975, 0.8704, 0.9116], ["N", 0.9769, 0.9462, 0.6392], ["N", 0.8937, 0.1243, 0.7565], ["N", 0.7448, 0.0036, 0.8805], ["Al", 0.4953, 0.6377, 0.946], ["N", 0.454, 0.6053, 0.752], ["Si", 0.0681, 0.2383, 0.7683], ["Si", 0.7814, 0.3957, 0.7941], ["N", 0.1215, 0.7823, 0.6381], ["Si", 0.3365, 0.7413, 0.7005], ["Si", 0.6679, 0.4996, 0.949], ["Al", 0.2568, 0.0488, 0.6869], ["Al", 0.7401, 0.0977, 0.7816], ["Al", 0.7502, 0.7508, 0.7359], ["N", 0.2196, 0.4363, 0.7059], ["N", 0.1739, 0.6391, 0.6859], ["N", 0.399, 0.1752, 0.8611], ["Al", 0.1425, 0.3143, 0.8318], ["N", 0.4853, 0.0978, 0.7382], ["N", 0.177, 0.2973, 0.9549], ["N", 0.6779, 0.6604, 0.7022], ["N", 0.219, 0.7828, 0.8309], ["N", 0.1514, 0.9441, 0.9062], ["N", 0.1094, 0.6429, 0.7802], ["N", 0.9146, 0.2017, 0.9577], ["Al", 0.5534, 0.5415, 0.8233], ["N", 0.6372, 0.8989, 0.6632], ["N", 0.5916, 0.8854, 0.7808], ["N", 0.6748, 0.3561, 0.9588], ["N", 0.971, 0.6234, 0.9124], ["N", 0.493, 0.4757, 0.9594], ["N", 0.5484, 0.0278, 0.9608], ["N", 0.3936, 0.7198, 0.9611], ["Al", 0.8145, 0.3348, 0.6995], ["Si", 0.0834, 0.4704, 0.7], ["N", 0.9677, 0.2326, 0.8555], ["Si", 0.4841, 0.1798, 0.6479], ["N", 0.227, 0.2787, 0.7502], ["N", 0.4332, 0.4092, 0.7011], ["N", 0.9571, 0.7669, 0.8103], ["Si", 0.195, 0.6159, 0.845], ["Si", 0.0526, 0.8805, 0.7221], ["N", 0.3894, 0.1864, 0.7767], ["Si", 0.0, 0.3255, 0.6462], ["Si", 0.8641, 0.7851, 0.8407], ["Si", 0.6042, 0.0062, 0.8892], ["N", 0.7032, 0.6735, 0.7717], ["N", 0.664, 0.8674, 0.7268], ["N", 0.229, 0.66, 0.9109], ["Si", 0.1688, 0.6603, 0.6487], ["N", 0.9418, 0.9438, 0.8592], ["Si", 0.6043, 0.4761, 0.7084], ["N", 0.6927, 0.1433, 0.6951], ["Si", 0.9712, 0.5743, 0.7471], ["N", 0.47, 0.6175, 0.9072], ["N", 0.3409, 0.1689, 0.9569], ["N", 0.1945, 0.5014, 0.8215], ["Si", 0.0551, 0.7916, 0.9253], ["N", 0.0795, 0.5107, 0.9626], ["N", 0.2199, 0.3077, 0.8664], ["N", 0.5012, 0.0386, 0.636], ["N", 0.8423, 0.5315, 0.77], ["Si", 0.0114, 0.0276, 0.6719], ["Si", 0.3609, 0.2897, 0.8728], ["N", 0.5795, 0.4124, 0.7449], ["N", 0.0585, 0.4971, 0.6335], ["N", 0.1187, 0.2742, 0.6348], ["Al", 0.255, 0.2796, 0.7117], ["Si", 0.5234, 0.5069, 0.8967], ["Si", 0.6191, 0.7793, 0.6917], ["Si", 0.9884, 0.8013, 0.6512], ["Si", 0.0479, 0.3641, 0.9461], ["Si", 0.0706, 0.2656, 0.8865], ["N", 0.8385, 0.1755, 0.6391], ["N", 0.6939, 0.7393, 0.8268], ["N", 0.4393, 0.439, 0.7948], ["N", 0.6602, 0.8173, 0.9558], ["Si", 0.4713, 0.8907, 0.6538], ["N", 0.6745, 0.5323, 0.913], ["Si", 0.8344, 0.6408, 0.899], ["Si", 0.3044, 0.2758, 0.7835], ["Si", 0.0677, 0.5435, 0.8993], ["N", 0.8219, 0.6411, 0.8633]]}, "definitions": "The barrier for holes is the channel's valence edge less the insulator's, and that for electrons is the insulator's conduction edge less the channel's. By our own rule, the glass's valence edge passes over one filled level for every 20 anions, which in oxides usually puts it 0.2 to 0.7 eV under the highest, and with nitrogen can put it further. Its conduction edge passes over up to as many empty levels that are spread over fewer than ten atoms.", "run_times": ["r²SCAN and HSE06 on the channel's crystal (4 atoms): 11 s on 16 vCPUs (Intel Xeon).", "melt, quench and vibrations of the glass with PET-MAD, 6 runs (136 atoms): 3,605 to 3,691 s each on 4 vCPUs (AMD EPYC).", "r²SCAN relaxation of the glass in the DFT code, 5 runs (136 atoms): 85 to 642 s each on 16 vCPUs (AMD EPYC, Intel Xeon).", "levels of the glass in the DFT code, once with HSE06 and twice with dielectric-dependent PBE0, 5 runs (136 atoms): 170 to 253 s each on 16 vCPUs (AMD EPYC).", "r²SCAN relaxation of the glass in the DFT code, with no result: 170 s on 16 vCPUs (AMD EPYC).", "melt and quench of the insulator on the channel with PET-MAD, 10 runs (319 atoms): 1,586 to 2,080 s each on 16 vCPUs (AMD EPYC).", "r²SCAN relaxation of the stack in the DFT code, 10 runs (409 atoms): 298 to 858 s each on 16 vCPUs (Intel Xeon)."]}